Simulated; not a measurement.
{"material": "CuZn(110) on HfO₂(111) (baddeleyite structure)", "family": "metal films on oxides and halides", "design": {"metal": "CuZn(110)", "substrate": "HfO2(111)"}, "interface": "CuZn(110) on HfO₂(111) (baddeleyite structure)", "metal_structure": "caesium chloride", "model": "A clean film on a clean face, at 0 K. It is strained to a common cell with at least six of its atoms to a layer, and never to a smaller one or a multiple of that, even where the two lattices match, so it usually meets the face at many different sites. The work of adhesion is the work to part them, or twice the metal's surface energy if that is less. The contact angle follows from it by the Young–Dupré equation.", "method": "r²SCAN+rVV10 with PAW at 450 eV, in the DFT code. The learned potential PET-MAD searched for the face's reconstruction and the film's placing, and DFT relaxed the lowest that it found, with the ceramic's lower half held and the film's outer layers rigid. There is no dipole correction. Each material's crystal and surface energy, and an insulator's band edges, were calculated once beforehand, and aren't among this design's timed runs.", "check_against_measurements": {"summary": "The work of adhesion was compared with published wetting, mostly read at second hand (Harding 1970, Ogino 1973, Li 1992, Gladkikh 2015, and others). Nearly all is of liquid drops, whose works were divided by 0.78, the median ratio of the liquids' measured tensions to the calculated surface energies. On 46 pairs, changes were 0.73 J/m² off, against 0.84 for predicting none, but changes of substrate alone were no better than predicting none, and Fe, Co and Ni on silica came out about 1 J/m² too low. So the least change is supported only for a change of metal. A single contact angle, fitted to all pairs, does better, at 0.60. Pairs that reacted in the laboratory were left out, though some are allowed here, such as Ti on MgO. The angle was not scored, and the height and the barrier are unchecked. Three pairs that were found later, on Y₂O₃ and BaTiO₃, were missed by 0.4 to 0.6 J/m², and leave those figures nearly as they are. Only 16 of the listed crystals were compared, so the rest are unchecked, as are films of Sb, Bi and compounds.", "properties": {"work of adhesion": {"bar": "missed, with an error in a change of 0.73 J/m² where at most 0.45 was allowed, and 73% of signs right where 80% were needed", "least_change_taken_as_resolved": "0.8 J/m²"}}, "failed": {"a work of adhesion's change between two substrates": "an error in a change of 0.68 J/m², against a bar of 0.45 and 0.60 for predicting no change"}}, "warnings": ["The film is perfectly ordered, and none of its elements is let gather at a face. Its contact angle is only formal."], "work_of_adhesion_J_per_m2": 0.92, "work_to_part_J_per_m2": 0.92, "work_to_part_before_sides_relax_J_per_m2": 1.12, "work_to_part_by_PET_MAD_J_per_m2": 0.57, "contact_angle_degrees": 115, "metal_surface_energy_J_per_m2": 1.61, "ceramic_surface_energy_mean_of_both_faces_J_per_m2": 1.7, "first_layer_above_highest_ceramic_atom_angstrom": 1.94, "first_layer_to_nearest_ceramic_atom": {"Cu–O": {"least_angstrom": 3.07, "mean_angstrom": 3.14}, "Cu–Hf": {"least_angstrom": 3.23, "mean_angstrom": 3.41}, "Zn–O": {"least_angstrom": 1.97, "mean_angstrom": 2.25}, "Zn–Hf": {"least_angstrom": 3.26, "mean_angstrom": 3.34}}, "in_the_top_angstrom_of_a_cell_of_the_bare_face": "4 O and 1 Hf", "area_angstrom2": 48.7, "film_principal_strains": [0.0627, -0.0409], "angle_as_laid_between_film_shortest_in_plane_bond_and_face_shortest_repeat_degrees": 19.7, "k_mesh": [4, 4, 1], "electron_barrier_with_HSE06_edges_eV": 1.75, "ceramic_HSE06_gap_on_its_mesh_eV": 5.71, "barrier_range_over_the_middle_atoms_eV": 0.94, "barrier_definition": "The bulk's HSE06 conduction edge, lined up on the electrostatic potential at the slab's middle atoms, less the slab's r²SCAN+rVV10 Fermi level. The range is the span of those atoms' line-ups. That span is between single sites of a thin, relaxed slab, and isn't the mean's error. In 173 test designs the innermost atoms alone moved the mean by at most about 0.25 eV.", "bulk_HSE06_and_r2SCAN_edges_seconds_on_16_CPUs": 60, "crystals": ["HfO₂ is indexed in P21/c, with a = 5.092 Å, b = 5.184 Å, c = 5.259 Å, β = 99.3°, as DFT relaxed it.", "CuZn is indexed in Pm-3m, with a = 2.906 Å, as DFT relaxed it. It started from the Crystallography Open Database's entry 9008814, which PET-MAD relaxed first."], "structure_relaxed_by_PET_MAD": {"cell_angstrom": [[7.267, 0.0, 0.0], [-3.101, 6.702, 0.0], [0.0, 0.0, 26.988]], "elements": ["O", "O", "O", "O", "Hf", "Hf", "Hf", "Hf", "O", "O", "O", "O", "O", "O", "O", "O", "Hf", "Hf", "Hf", "Hf", "O", "O", "O", "O", "O", "O", "O", "O", "Hf", "Hf", "Hf", "Hf", "O", "O", "O", "O", "Zn", "Zn", "Zn", "Zn", "Cu", "Cu", "Cu", "Cu", "Zn", "Zn", "Zn", "Zn", "Cu", "Cu", "Cu", "Cu", "Zn", "Zn", "Zn", "Zn", "Cu", "Cu", "Cu", "Cu", "Zn", "Zn", "Zn", "Zn", "Cu", "Cu", "Cu", "Cu"], "positions_angstrom": [[3.306, 3.54, 5.5], [-1.061, 2.864, 5.762], [1.013, 5.406, 5.832], [-2.454, 6.222, 6.024], [2.962, 5.24, 6.432], [-0.739, 4.831, 6.506], [4.325, 2.302, 6.684], [0.366, 1.568, 6.77], [5.73, 0.674, 7.08], [2.417, 1.566, 7.152], [4.611, 4.088, 7.614], [0.294, 3.426, 7.744], [-0.493, 5.786, 8.302], [2.439, 5.121, 8.471], [0.431, 0.906, 8.705], [4.34, 1.838, 8.887], [2.438, 0.87, 9.251], [5.83, 0.379, 9.336], [0.58, 4.411, 9.484], [3.997, 3.92, 9.6], [2.134, 2.955, 9.97], [-1.275, 3.885, 10.177], [0.876, 6.359, 10.367], [3.788, 5.702, 10.56], [6.148, 1.365, 11.13], [1.817, 0.736, 11.25], [4.012, 3.216, 11.737], [0.706, 4.107, 11.785], [-1.221, 3.189, 12.124], [2.131, 2.565, 12.139], [4.108, 6.655, 12.334], [0.32, 6.192, 12.364], [-1.519, 5.278, 12.687], [2.293, 6.11, 13.008], [0.273, 1.932, 13.102], [3.09, 1.196, 13.372], [2.875, 0.871, 15.316], [0.309, 2.534, 15.125], [2.42, 5.872, 15.056], [4.971, 4.221, 15.273], [5.28, 1.767, 15.592], [2.582, 3.45, 15.579], [0.499, 0.004, 15.626], [0.121, 4.979, 15.554], [3.91, 2.524, 17.48], [1.345, 4.223, 17.539], [6.519, 0.884, 17.516], [-1.212, 5.893, 17.467], [4.256, -0.0, 17.214], [1.556, 1.727, 17.284], [3.673, 5.062, 17.367], [-0.982, 3.386, 17.373], [2.894, 0.868, 19.433], [0.302, 2.544, 19.433], [2.384, 5.895, 19.433], [4.976, 4.219, 19.433], [5.231, 1.706, 19.433], [2.639, 3.381, 19.433], [0.556, 0.03, 19.433], [0.047, 5.057, 19.433], [3.935, 2.544, 21.488], [1.343, 4.219, 21.488], [6.527, 0.868, 21.488], [-1.249, 5.895, 21.488], [4.19, 0.03, 21.488], [1.598, 1.706, 21.488], [3.68, 5.057, 21.488], [-0.994, 3.381, 21.488]]}, "structure_relaxed_by_DFT": {"cell_angstrom": [[7.267, 0.0, 0.0], [-3.101, 6.702, 0.0], [0.0, 0.0, 26.988]], "elements": ["O", "O", "O", "O", "Hf", "Hf", "Hf", "Hf", "O", "O", "O", "O", "O", "O", "O", "O", "Hf", "Hf", "Hf", "Hf", "O", "O", "O", "O", "O", "O", "O", "O", "Hf", "Hf", "Hf", "Hf", "O", "O", "O", "O", "Zn", "Zn", "Zn", "Zn", "Cu", "Cu", "Cu", "Cu", "Zn", "Zn", "Zn", "Zn", "Cu", "Cu", "Cu", "Cu", "Zn", "Zn", "Zn", "Zn", "Cu", "Cu", "Cu", "Cu", "Zn", "Zn", "Zn", "Zn", "Cu", "Cu", "Cu", "Cu"], "positions_angstrom": [[3.306, 3.54, 5.5], [-1.061, 2.864, 5.762], [1.013, 5.406, 5.832], [-2.454, 6.222, 6.024], [2.962, 5.24, 6.432], [-0.739, 4.831, 6.506], [4.325, 2.302, 6.684], [0.366, 1.568, 6.77], [5.73, 0.674, 7.08], [2.417, 1.566, 7.152], [4.611, 4.088, 7.614], [0.294, 3.426, 7.744], [-0.493, 5.786, 8.302], [2.439, 5.121, 8.471], [0.431, 0.906, 8.705], [4.34, 1.838, 8.887], [2.438, 0.87, 9.251], [5.83, 0.379, 9.336], [0.58, 4.411, 9.484], [4.0, 3.915, 9.621], [2.124, 2.955, 9.952], [-1.275, 3.882, 10.144], [0.873, 6.357, 10.353], [3.784, 5.698, 10.542], [6.173, 1.374, 11.09], [1.831, 0.74, 11.235], [4.02, 3.167, 11.684], [0.698, 4.096, 11.75], [-1.219, 3.181, 12.121], [2.132, 2.569, 12.157], [4.123, 6.653, 12.325], [0.314, 6.176, 12.372], [-1.55, 5.256, 12.626], [2.294, 6.141, 12.947], [0.274, 1.917, 13.084], [3.086, 1.183, 13.352], [2.885, 0.841, 15.284], [0.313, 2.518, 15.12], [2.401, 5.873, 15.008], [4.978, 4.226, 15.143], [5.241, 1.795, 15.452], [2.623, 3.433, 15.434], [0.517, -0.03, 15.505], [0.105, 4.987, 15.422], [3.907, 2.527, 17.353], [1.351, 4.211, 17.382], [6.521, 0.894, 17.349], [-1.201, 5.89, 17.339], [4.268, -0.001, 17.168], [1.565, 1.714, 17.208], [3.682, 5.056, 17.265], [-0.991, 3.398, 17.272], [2.899, 0.867, 19.282], [0.307, 2.543, 19.282], [2.389, 5.894, 19.282], [4.981, 4.218, 19.282], [5.236, 1.705, 19.282], [2.644, 3.38, 19.282], [0.561, 0.029, 19.282], [0.052, 5.056, 19.282], [3.94, 2.543, 21.337], [1.348, 4.218, 21.337], [6.532, 0.867, 21.337], [-1.244, 5.894, 21.337], [4.195, 0.03, 21.337], [1.603, 1.705, 21.337], [3.685, 5.056, 21.337], [-0.989, 3.38, 21.337]]}, "run_times": ["search of a film's placings with PET-MAD (68 atoms): 40 s on 16 vCPUs (AMD EPYC).", "r²SCAN+rVV10 relaxation of a slab, 5 runs (32 to 68 atoms): 37 to 149 s each on 16 vCPUs (AMD EPYC).", "r²SCAN+rVV10 levels of a slab (68 atoms): 58 s on 16 vCPUs (AMD EPYC)."]}